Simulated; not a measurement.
{"step": "Mo(C6H6)* + O* → Mo(cyclo[CCHCHCHCHCH])* + OH*", "abbreviations": {"C6H6": "benzene, C6H6"}, "face": "Mo(321)", "about": "Part of a network of reactions for the thermal atomic layer deposition of Mo on itself. The slab was cut from the crystal at rev-vdW-DF2's lattice (a = 3.149 Å), and is 8.2 Å thick, with its lowest 45% of atoms held. It has narrow (110) terraces, between close-packed steps. In rev-vdW-DF2's tests of this slab with Cl, CO and an adatom, a finer k-mesh than the energies' moved an energy of adsorption by up to 0.02 eV (0.9%), a wider cell (where the site was the same) by 0.010 eV (0.5%), and more held layers by 0.007 eV (0.4%), where the percentages are of those energies' mean size.", "method": "Plane-wave PAW DFT in our DFT code. rev-vdW-DF2 made the structures and vibrations, from starts that learned potentials proposed, and r²SCAN+rVV10, optB88-vdW and RPBE are single points on those structures. optB88-vdW is close kin to rev-vdW-DF2, so their agreement shows little, and RPBE has no dispersion, so it binds large fragments too weakly. A star marks what is adsorbed. Each fragment is alone in its cell on a clean face, where a film that grows is crowded and rough. Energies are electronic, with no zero-point energy unless they say so. The slab is Mo66, with its lowest 30 atoms held, in a cell of 1.11 nm² by 25 Å, with a dipole correction. Its k-mesh is 2×2 shifted for structures and 3×3 for energies, which are extrapolated from a Gaussian smearing of 0.2 eV. Each energy had a search for lower electronic states. rev-vdW-DF2's also tested for a magnet, and the other methods have spin only where it found one. Wavenumbers are with the slab held still, so by the reduced mass the stretch of a bond to one of its atoms is too low, by up to about half where that atom is much the lighter. Reactants and products are each at their lowest found, and apart, from runs that aren't among those timed here. Atoms count as bonded within 1.22 times the sum of their covalent radii plus 0.1 Å, and hollows of different stacking aren't told apart.", "search": "The learned potential PET-MAD began 18 scans and 40 guesses with the bonds half made, and refined the lowest, which it also tried at 24 other places. Another learned potential climbed from 32 copies of the lowest tops. A second search began from a low pose of Mo(C6H6)* that DFT had relaxed. DFT tried 1 of the lowest paths, and a lower one may exist. Moves between sites and conformers are taken to be faster than the step. One calculator jumped between all these structures, which is the likely cause of any warning on its trajectory's energy.", "known_errors": ["Against 15 barriers of small molecules on Ru, Rh, Ir and NiAl, derived from measurements (three are those of functionals that match molecular beams, one of them RPBE), the mean absolute error was 0.41 eV (46% of the mean size) in rev-vdW-DF2, 0.50 (55%) in r²SCAN+rVV10, 0.35 (39%) in optB88-vdW and 0.16 (18%) in RPBE. On average rev-vdW-DF2 put the 7 from the gas 0.56 eV (77%) too low, the 5 splittings on the surface 0.29 eV (31%) too low and the 3 recombinations 0.28 eV (22%) too high. In rev-vdW-DF2, 29 differences between them of over 0.2 eV (0.87 on average) were 58% off, and 86% had the right sign. So rev-vdW-DF2 missed our pass mark (0.2 eV and 25%, with differences under 50% off and 85% right in sign). RPBE met it. Trends between faces are barely tested. No measured case had a halogen, a precursor or a large ligand, or was on Mo or a silicide.", "In all 26 whole reactions that were checked against tabulated enthalpies (of metal halides, carbonyls and RuO₄), all four methods put the way from the gaseous precursor to the film too far uphill, by a mean 1.6 to 1.9 eV a molecule (47% to 57% of the mean size). Their spread doesn't show this error, and how it's shared among the steps is unknown.", "A random 162 steps were searched again on PET-MAD alone, about three times as hard and from another seed. In rev-vdW-DF2 its top was over 0.1 eV lower (about 14% of a typical barrier) in 24, and that much higher in 11. Only 10 of the lower ones were converged saddles that lead to the products, and those were at most 0.5 eV lower.", "As a test of the program alone, VASP made r²SCAN+rVV10 single points on the same structures for 1099 steps of smaller fragments without spin. Its barriers differed from our DFT code's by a mean 0.004 eV (0.6% of their mean size), and by at most 0.03."], "outcome": "The top is a saddle that was converged on DFT's forces, with a negative curvature along its mode. DFT relaxations from its two sides gave the structures before and after it. Those could stop at 0.05 eV/Å, so either may be a shelf and no true minimum.", "top_above_the_reactants_eV": {"rev-vdW-DF2": 1.52, "r²SCAN+rVV10": 1.67, "optB88-vdW": 1.43, "RPBE": 1.16, "range": "0.51 eV, 35% of their mean size (0.24 eV without RPBE)"}, "reaction_energy_eV": {"rev-vdW-DF2": 0.41, "r²SCAN+rVV10": 0.4, "optB88-vdW": 0.4, "RPBE": 0.29, "range": "0.12 eV, 32% of their mean size (0.01 eV without RPBE)", "signs": "agree"}, "rates": {"about": "By transition-state theory, at kT/h over the highest in free energy of the top and the two sides, with no tunnelling, diffusion or count of equivalent paths. Where two fragments meet, a constant is per site, and is to be multiplied by both coverages. The adsorbate's atoms vibrate harmonically on a rigid slab, with imaginary modes and those under 50 cm⁻¹ raised to that, which understates the entropy of what is loosely bound.", "°C": [200, 300, 400], "forward": {"rev-vdW-DF2_zero_point_change_to_the_top_eV": -0.03, "rev-vdW-DF2_prefactor_over_the_top_at_300_°C_per_s": "1.6e+13", "log10_rate_constant_per_s": {"rev-vdW-DF2": [-2.7, 0.1, 2.0], "r²SCAN+rVV10": [-4.4, -1.3, 0.9], "optB88-vdW": [-1.8, 0.8, 2.7], "RPBE": [1.1, 3.2, 4.7], "range": [5.5, 4.5, 3.8], "range_without_RPBE": [2.6, 2.1, 1.8]}}, "backward": {"rev-vdW-DF2_zero_point_change_to_the_top_eV": -0.03, "rev-vdW-DF2_prefactor_over_the_top_at_300_°C_per_s": "6.8e+12", "log10_rate_constant_per_s": {"rev-vdW-DF2": [1.4, 3.4, 4.7], "r²SCAN+rVV10": [-0.4, 1.9, 3.5], "optB88-vdW": [2.2, 4.0, 5.3], "RPBE": [3.9, 5.4, 6.5], "range": [4.3, 3.5, 3.0], "range_without_RPBE": [2.6, 2.1, 1.8]}}}, "in_rev-vdW-DF2": {"apart": {"Mo(C6H6)*": "Mo to 6 Mo; C to 1 Mo (×2); C to 2 Mo (×4)", "O*": "O to 3 Mo", "Mo(cyclo[CCHCHCHCHCH])*": "Mo to 6 Mo; C to 1 Mo (×3); C to 2 Mo (×3)", "OH*": "O to 2 Mo"}, "along_the_path": {"before": {"eV_against_the_top_on_the_structures_mesh": -1.25, "parting_C2–H3_Å": 1.09, "forming_H3–O14_Å": 2.56, "bonded": "Mo to 6 Mo; O to 2 Mo"}, "top": {"eV_against_the_top_on_the_structures_mesh": 0.0, "parting_C2–H3_Å": 1.5, "forming_H3–O14_Å": 1.16, "bonded": "Mo to 6 Mo; C to 1 Mo; O to 2 Mo"}, "after": {"eV_against_the_top_on_the_structures_mesh": -0.19, "parting_C2–H3_Å": 2.4, "forming_H3–O14_Å": 0.98, "bonded": "Mo to 6 Mo; C to 1 Mo; O to 2 Mo"}}, "at_the_top": {"bonds_to_the_slab_Å": {"Mo1–Mo(s)": [2.52, 2.71, 2.73, 2.98, 3.06, 3.07], "C2–Mo(s)": [2.44], "O14–Mo(s)": [2.05, 2.06]}, "own_bonds_Å": {"Mo1–C2": 2.25, "Mo1–C4": 2.33, "C2–C4": 1.44, "Mo1–C6": 2.37, "C4–C6": 1.42, "Mo1–C8": 2.37, "C6–C8": 1.42, "Mo1–C10": 2.36, "C8–C10": 1.42, "Mo1–C12": 2.29, "C2–C12": 1.45, "C10–C12": 1.42, "H3–O14": 1.16}, "bader_charge_e": -1.03, "bader_charges_e": {"Mo1": 0.42, "C2": -0.42, "C4": -0.11, "C6": -0.13, "C8": -0.11, "C10": -0.11, "C12": -0.15, "O14": -1.12}, "work_function_eV": {"clean": 4.45, "with_it": 4.14}, "d_band_centre_of_the_bonded_atoms_when_clean_eV": -0.18, "largest_move_of_a_slab_atom_Å": 0.16, "wavenumbers_cm-1": "1050i 60 95 105 117 146 176 287 300 320 326 371 411 470 552 595 604 645 757 819 844 874 904 945 977 984 1007 1118 1120 1150 1221 1279 1318 1367 1392 1442 1447 2997 3048 3070 3092 3107", "structure_Å": "Mo1 0.00 0.00 0.84; C2 1.90 0.70 1.83; H3 3.20 1.44 1.74; C4 1.79 -0.69 2.16; H5 2.60 -1.38 1.89; C6 0.62 -1.23 2.77; H7 0.55 -2.31 2.95; C8 -0.45 -0.37 3.14; H9 -1.35 -0.79 3.59; C10 -0.33 1.03 2.95; H11 -1.15 1.69 3.23; C12 0.83 1.55 2.31; H13 0.90 2.64 2.15; O14 4.10 2.14 1.57; Mo(s) 1.22 -1.64 -1.43; Mo(s) -0.81 0.23 -1.53; Mo(s) 0.20 2.63 -0.71; Mo(s) 2.18 0.74 -0.59; Mo(s) -0.79 -2.48 0.03; Mo(s) -2.80 -0.59 0.02; Mo(s) 3.22 3.24 0.06; Mo(s) 5.19 1.24 0.08"}}, "doubts": ["Some of these results are doubtful; see the notes after them."], "notes_on_the_results": {"doubts": ["Mo(C6H6)* has a ring that lies on the slab, and holds its Mo by only one carbon, so it's well on the way to splitting.", "Mo(cyclo[CCHCHCHCHCH])* has a ring that lies on the slab, and holds its Mo by only one carbon, so it's well on the way to splitting."]}, "run_times": ["a search for a fragment's poses with the learned potential PET-MAD (79 atoms): 620 s on 16 vCPUs (AMD EPYC).", "a search for a step's saddles with the learned potential PET-MAD, 2 runs (80 atoms): 992 to 2,043 s each on 16 vCPUs (AMD EPYC, Intel Xeon).", "rev-vdW-DF2 search for a saddle and its ends in our DFT code, with the learned potential PET-MAD choosing the steps, 2 runs (80 atoms): 569 to 1,393 s each on 16 vCPUs (AMD EPYC).", "rev-vdW-DF2 relaxation of a slab in our DFT code (66 atoms): 29 s on 16 vCPUs (AMD EPYC).", "rev-vdW-DF2 single point on a slab in our DFT code, with a search for lower electronic states, 3 runs (66 to 80 atoms): 16 to 454 s each on 16 vCPUs (AMD EPYC).", "r²SCAN+rVV10 single point on a slab in our DFT code, with a search for lower electronic states, 2 runs (66 to 80 atoms): 117 to 257 s each on 16 vCPUs (AMD EPYC, Intel Xeon).", "optB88-vdW single point on a slab in our DFT code, with a search for lower electronic states, 2 runs (66 to 80 atoms): 36 to 152 s each on 16 vCPUs (AMD EPYC, Intel Xeon).", "RPBE single point on a slab in our DFT code, with a search for lower electronic states, 2 runs (66 to 80 atoms): 34 to 48 s each on 16 vCPUs (AMD EPYC).", "searches for saddles and their ends with a learned potential, and not DFT (80 atoms): 21 s on one shared H100.", "rev-vdW-DF2 force constants of an adsorbate by finite differences in our DFT code, 3 runs (80 atoms): 436 to 711 s each on 16 vCPUs (AMD EPYC)."]}